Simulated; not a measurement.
{"formula": "Nb2O2(Se2O5)(SeO3)2", "space_group": "Pc", "property": "orbital make-up of the electronic states", "method": {"name": "r²SCAN, with Löwdin's projections of the states", "program": "our DFT code", "known_error": "In our tests on 61 crystals, our DFT code and VASP agreed within 0.05 eV on a centre and 1 point on a share nine times in ten, but another choice of orbitals often changes a share by 10 to 60% of itself, and typically moves a centre by 0.1 eV, or by 0.3 for an early metal's d and 0.7 for a metal's p."}, "notes": ["Our DFT code projects the states on free atoms' orbitals, made orthogonal by Löwdin's method, and our own script averages over energy, so counts and shares are approximate.", "A shell's centre is the mean energy of the middle 80% of its filled states, over all its element's atoms, and its marks are the means around their 10% and 90% points. Its count includes its share of the bonds, so a formally empty shell has one too.", "What a shell has below the lowest energy that is counted, as in the 2s bands of N, O and F, is left out, so its count can be short.", "Energies are from the valence-band top, and states are counted down to −12 eV. A shell may have gaps between its marks, so its centre is a mean and needn't be a level. Weight in a distant band can pull a mark far out, and the centre too.", "The shares of the highest filled and the lowest empty state are means over any states that are degenerate with them. Those within 0.3 eV can differ, since a flatter band nearby can outweigh that state.", "The rest of the states lies in shells that aren't named, such as most elements' outer s, or in no orbital, as between the atoms. Most metals' empty p shells aren't projected on, so their neighbours' counts and shares take in part of that weight.", "These states are calculated without spin–orbit coupling, which would split Se 4p.", "The remaining notes are on the crystal's structure and ground state.", "The gap in r²SCAN is typically 20 to 30% too narrow, by our tests."], "structure": {"cell": {"a": 11.461, "b": 6.724, "c": 7.59, "beta": 108.95}, "sites": [["Nb", "2a", 0, 0.0043, 0], ["Nb", "2a", 0.3496, 0.4932, 0.8893], ["Se", "2a", 0.0126, 0.4442, 0.7393], ["Se", "2a", 0.336, 0.0567, 0.1524], ["Se", "2a", 0.6613, 0.4824, 0.4333], ["Se", "2a", 0.6739, 0.0709, 0.7794], ["O", "2a", 0.0034, 0.0781, 0.2282], ["O", "2a", 0.011, 0.2871, 0.5592], ["O", "2a", 0.168, 0.4784, 0.8323], ["O", "2a", 0.1828, 0.0144, 0.0538], ["O", "2a", 0.3327, 0.2156, 0.3279], ["O", "2a", 0.3552, 0.4212, 0.6647], ["O", "2a", 0.3595, 0.2133, 0.9899], ["O", "2a", 0.5305, 0.4727, 0.5034], ["O", "2a", 0.5879, 0.0995, 0.3288], ["O", "2a", 0.6775, 0.246, 0.964], ["O", "2a", 0.7669, 0.4157, 0.626], ["O", "2a", 0.8205, 0.0212, 0.3891], ["O", "2a", 0.9921, 0.287, 0.9028]], "relaxed_in": "r²SCAN", "starting_structure": "a calculated one from the Materials Project"}, "values": {"filled_shells": {"Nb 4d": {"electrons_per_atom": 2.6, "centre_eV": -4.28, "lower_mark_eV": -7.5, "upper_mark_eV": -2.2}, "Se 4p": {"electrons_per_atom": 2.0, "centre_eV": -5.18, "lower_mark_eV": -7.4, "upper_mark_eV": -1.8}, "O 2p": {"electrons_per_atom": 4.8, "centre_eV": -3.02, "lower_mark_eV": -6.7, "upper_mark_eV": -1.0}}, "shares_within_0.3_eV_of_the_valence_band_top_percent": {"O 2p": 78, "Se 4p": 8, "Nb 4d": 1, "the rest": 13}, "shares_within_0.3_eV_of_the_conduction_band_bottom_percent": {"Nb 4d": 67, "O 2p": 17, "Se 4p": 10, "the rest": 7}, "shares_of_the_highest_filled_state_percent": {"O 2p": 78, "Se 4p": 8, "the rest": 13}, "shares_of_the_lowest_empty_state_percent": {"Nb 4d": 69, "O 2p": 13, "Se 4p": 12, "the rest": 6}}, "ground_state": {"method": "r²SCAN", "program": "our DFT code", "energy_above_hull_meV_per_atom": 0, "magnetic_order": "none"}, "run_times": {"this_property": ["Our DFT code, r²SCAN single point with density of states (38 atoms, 48 k-points, 360-point k-mesh for the density of states): 2.8 min on 16 vCPUs (AMD EPYC)."]}}